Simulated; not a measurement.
{"formula": "Hf6ZnAl", "space_group": "P4/mmm", "property": "plasma frequency and Fermi velocity", "method": {"name": "r²SCAN", "program": "The DFT code and BoltzTraP2 26.3.1", "known_error": "In our tests on 28 metals, its plasma frequencies missed the measured ones by 13% in the median and were mostly too high, most of all in the magnets Fe and FeSn, at 1.7 and 2.6 times the measured."}, "notes": ["BoltzTraP2 interpolated the bands from 135 irreducible k-points. The sums over the Fermi surface are at 300 K, without spin–orbit coupling. The plasma frequency is Drude's, unscreened. All electrons are taken to have one mean free path λ, which isn't calculated. Correlations that make electrons heavier are left out."], "structure": {"cell": {"a": 6.082, "c": 4.308}, "sites": [["Hf", "2e", 0, 0.5, 0.5], ["Hf", "4j", 0.2506, 0.2506, 0], ["Zn", "1b", 0, 0, 0.5], ["Al", "1d", 0.5, 0.5, 0.5]], "relaxed_in": "r²SCAN", "starting_structure": "a calculated one from the Alexandria database"}, "values": {"plasma_frequency_eV": 3.22, "rms_fermi_velocity_1e5_m_per_s": 2.93, "resistivity_times_mean_free_path_1e-16_ohm_m2": 15.3, "lowest_plasma_frequency_eV": 3.18, "highest_plasma_frequency_eV": 3.28, "resistivity_times_mean_free_path_along_best_axis_1e-16_ohm_m2": 14.6, "resistivity_times_mean_free_path_along_worst_axis_1e-16_ohm_m2": 15.7}, "ground_state": {"method": "r²SCAN", "program": "dft", "energy_above_hull_meV_per_atom": 44, "magnetic_order": "none"}, "notes_on_the_results": {"notes": ["The plasma frequency is 3.18 eV in the ab plane and 3.28 along c, with a root mean square of 3.22. On their own k-mesh, these sums have 0.92 states per eV and atom at the Fermi level.", "The resistivity times λ is 15.7 × 10⁻¹⁶ Ω m² in the ab plane and 14.6 along c, with a harmonic mean of 15.3."]}, "run_times": {"this_property": ["r²SCAN single point with band energies, 2 runs (8 atoms, 300 k-points): 21 s (bands at 60 k-points) and 30 s (bands at 135 k-points) on 4 vCPUs (AMD EPYC).", "r²SCAN single point with band energies (8 atoms, 300 k-points, bands at 320 k-points): 17 s on 16 vCPUs (AMD EPYC).", "BoltzTraP2, band interpolation and Boltzmann transport, 2 runs (8 atoms, 7 bands): 3 s (60 irreducible k-points) and 3 s (135 irreducible k-points) on 4 vCPUs (AMD EPYC).", "Together these used 8.3 vCPU-minutes."]}}